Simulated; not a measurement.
{"formula": "In2GaSn3", "space_group": "C2/m", "property": "Mössbauer parameters", "of": {"nucleus": "119Sn"}, "method": {"name": "r²SCAN", "program": "dft", "known_error": "In our tests its isomer shifts missed 27 measured ones by 0.12 mm/s on average, and its splittings were typically a quarter off, and too large for tin(II)."}, "notes": ["The parameters are for atoms at rest. Velocities are for the γ ray of 23.87 keV. The splitting has the sign of eQVzz, for the excited level's tabulated quadrupole moment Q of −132 mb (Stone, IAEA, INDC(NDS)-0833, 2021). A site's number counts its element's sites in the structure's order.", "The isomer shift is against CaSnO₃ or SnO₂, from the density at the nucleus by a straight line that is fitted to the measured shifts of 27 sites. How well it ranks similar crystals hasn't been tested.", "Spin–orbit coupling is left out, which can move the gradients at and beside In and Sn. In our tests it moved some heavy elements' by next to nothing, and Bi's in Bi₂Se₃ by over half.", "Where the asymmetry is near 1, the signs and Vzz's axis say little.", "The remaining notes are on the crystal's structure and ground state.", "r²SCAN puts grey tin, the reference for Sn, about 0.1 eV per atom too far below white tin, the metal (against the real difference in Mehl et al., arXiv:2010.07168). So a metal's formation energy can be about 0.1 eV too high for each Sn atom, as our fit to measured intermetallics also finds, with a wide scatter. That changes its energy above the hull only where elemental Sn is a competing phase."], "caution": "Some of these results are doubtful; see the notes after them.", "structure": {"cell": {"a": 7.278, "b": 12.527, "c": 7.398, "beta": 108.94}, "sites": [["In", "2a", 0, 0, 0], ["In", "2d", 0, 0.5, 0.5], ["In", "4g", 0, 0.3436, 0], ["Ga", "4h", 0, 0.1699, 0.5], ["Sn", "4i", 0.2202, 0, 0.7206], ["Sn", "8j", 0.2465, 0.1762, 0.2693]], "relaxed_in": "r²SCAN", "starting_structure": "a calculated one from the Alexandria database"}, "values": {"sites": {"Sn1": {"isomer_shift_mm_per_s": 2.47, "quadrupole_splitting_mm_per_s": -0.13, "Vzz_1e21_V_per_m2": 1.46, "asymmetry": 0.83, "Vzz_axis": "along b"}, "Sn2": {"isomer_shift_mm_per_s": 2.5, "quadrupole_splitting_mm_per_s": -0.1}}, "mean_isomer_shift_mm_per_s": 2.49}, "ground_state": {"method": "r²SCAN", "program": "dft", "energy_above_hull_meV_per_atom": 110, "magnetic_order": "none"}, "notes_on_the_results": {"notes": ["At Sn1, a coarser mesh of k-points changes the quadrupole splitting by 0.02 mm/s.", "At Sn2, a coarser mesh of k-points changes the quadrupole splitting by 0.03 mm/s.", "So its gradient, in 10²¹ V/m², isn't given as a value: Vzz = +1.23 at 53° to its shortest bond (to Ga) and η = 0.17.", "By Löwdin's projections, Sn1's valence shell holds 1.41 s and 2.41 p electrons, of which the p orbital along the axis of Vzz holds 0.78 electrons, and the two across it 0.82 each on average; Sn2's valence shell holds 1.43 s and 2.40 p electrons, of which the p orbital along the axis of Vzz holds 0.78 electrons, and the two across it 0.81 each on average. These counts move charge from anions to cations, so they compare only between sites with like neighbours, and to about 0.03 electron. In our tests an imbalance of under 0.2 electron followed the gradient poorly. In a few test crystals an s electron was worth about +3.6 mm/s of shift, and a p electron −0.4."]}, "run_times": {"this_property": ["r²SCAN single point with electric field gradients, 2 runs (12 atoms): 26 s (288 k-points) and 52 s (600 k-points) on 16 vCPUs (Intel Xeon).", "r²SCAN single point (12 atoms, 288 k-points): 45 s on 16 vCPUs (Intel Xeon).", "Together these used 33 vCPU-minutes."]}}